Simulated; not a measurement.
{"what": "The least recoil energy that knocks GeH off a surface, as in sputtering and in the ion step of plasma atomic layer etching", "surface": "Ge(100)-(2×1), with one SH and one H on each dimer, and every SH on the same side of the row", "kick": "It's given to the group GeH, led by its Ge, along the outward normal.", "series": "Other records change the material, its ending, the modifier, its coverage, the kicked atoms or the angle.", "method": "Born–Oppenheimer molecular dynamics in plane-wave PAW DFT, with r²SCAN in VASP, a cutoff of 400 eV and no dipole correction. It has a shifted 2×2 mesh, Gaussian smearing of 0.08 eV, whose free energy it follows, and the PAW files Ge, H and S.", "search": "The kicked atoms are given one common velocity, and the rest start still, at 0 K. Velocity Verlet moves them on VASP's forces, with no thermostat and a time step that keeps each move under about 0.1 Å. As bonds stretch, the electrons are solved again from spin-polarised starts, and a lower state is taken. A trial near the threshold then goes back to about where that state became the lower. The energy that it still gains is added to the outward motion of the kicked atoms and their ligands. A trial ends once the leading atom has turned back, or has come clear, with whatever it carries, by 2.5 Å more than the covalent radii's sum and at least 4 Å, or by 0.8 Å less once it's over the whole slab and pulled by under 0.2 eV/Å. One that does neither in 1.6 ps or 700 steps, or that nears the slab's next image, counts as not leaving. One that is clear counts as leaving if it has energy to spare. That is its kinetic energy along the normal, less the binding that remains and the numerical drift of the total energy, of which a hot molecule, or one with atoms that weren't kicked, is charged only its rise's share. The binding comes from the slab and the fragment calculated apart, each neutral and as it stands. Kicks are tried until one that takes it off and one that doesn't lie within 6%. That assumes that a stronger kick never does less, which can fail where the atom runs into others or can take them with it. Where that seemed likely, a weaker kick was tried too.", "limits": "This is one site and one direction, and counts only the first flight. What leaves is taken to be neutral, and the electrons stay in their lowest state that was found. Their total spin is free to change, which a real flight may be too quick for, and would then cost more. There are no vibrations, which would spread the threshold, and no spin–orbit coupling, which would lower it for a heavy open-shell atom. It isn't the ion energy at which sputtering begins, since an ion passes on only part of its energy, and that has to be turned outwards.", "check_against_measurements": "Three thresholds in r²SCAN were checked against electron-beam damage. A threshold's largest part is the energy to free an atom, which was checked by 24 elements' cohesive energies, without zero-point or spin–orbit terms. In r²SCAN those are a mean of 0.36 eV (6%) off, and the differences between elements 0.51 eV (25%), of which 94% have the right sign. The three thresholds meet the marks that were set beforehand, but those differences miss theirs, of 20%, so a comparison between elemental solids is rough. Ge's own cohesive energy is 3.89 eV, 0.8% over its sublimation enthalpy at 298 K (CODATA, 1989). Its bonds to other elements weren't checked.", "slab": "Ge₅₆H₂₄S₄, over 128 Å². The slab was cut from the bulk crystal, with 7 atomic layers and an H-capped back. The lowest 2 layers and their H are held. The best arrangements from annealing with the learned potential PET-MAD-S were at most 0.01 eV lower in DFT. Its lattice is r²SCAN+rVV10's, from our DFT code. Its free atoms were relaxed in r²SCAN in VASP, to a largest force of 0.04 eV/Å.", "threshold_in_r²SCAN": {"eV": 7.77, "between_eV": [7.63, 7.901], "found": "as the middle of those two kicks, to within 1.7%", "the_Ge_leaves_just_above_it_as": "GeH", "ratio_to_the_frozen_removal_energy": 1.38, "note": "After a kick of 7.63 eV, GeH turns back, with any bonds to the slab stretched far or broken. It then still has 0.8 eV of sideways motion, and wasn't followed further, so it might bounce off, and a kick under this threshold remove it in the end."}, "the_kicked_atoms": {"about": "In r²SCAN, before the kick. Bonds are judged by distance, up to 1.25 times the covalent radii's sum, but none is counted between a compound's cations, and only one for an H on a non-metal. Bader's charges scatter by about 0.1 e between like atoms, and divide a bond between the host's own atoms unreliably.", "kicked_mass_Da": 73.6, "depth_of_the_Ge_under_the_highest_atom_Å": 2.34, "bonds_to_the_rest_Å": {"Ge–Ge": [2.45, 2.45, 2.52]}, "bonds_within_the_group_Å": {"Ge–H": [1.54]}, "Bader_charges_e": {"the_kicked_Ge": 0.3, "the_whole_group": 0.05, "mean_of_the_atoms_that_hold_it": {"Ge": 0.11}}, "the_slab's_gap_on_these_k_points_eV": 1.4}, "frozen_removal_energy": {"about": "The energy to take the kicked atoms far away with every atom frozen, theirs and the slab's, as single points on the r²SCAN structure. The slab and the free atoms are each neutral, and each the lowest that a few starting spins led to. The other methods start from r²SCAN's electronic states, and only rVV10 has long-range dispersion. Nothing relaxes, so it's more than a desorption energy.", "eV": {"r²SCAN": 5.63, "r²SCAN+rVV10": 5.81, "PBEsol": 5.55, "RPBE": 4.61, "HSE06": 5.8}, "the_methods": "agree that it costs energy", "spread_eV": 1.2, "spread_%_of_r²SCAN's": 21.4, "moments_in_r²SCAN_μB": {"free GeH": 1, "the slab that is left": 0.0}, "note": "A level of the slab's is partly filled, by the smearing or at only some k-points, so its moment isn't an isolated vacancy's."}, "trials_in_r²SCAN": [{"kick_eV": 7.63, "outcome": "the Ge turned back, while still moving fast sideways", "after_fs": 417, "steps_calculated": 323, "highest_rise_of_the_group's_centre_Å": 4.9, "gained_by_changes_of_spin_state_eV": 0.01, "drift_of_the_total_energy_%_of_the_kick": -1.0}, {"kick_eV": 7.901, "outcome": "GeH leaves", "after_fs": 244, "steps_calculated": 193, "highest_rise_of_the_group's_centre_Å": 5.21, "kinetic_energy_along_the_normal_eV": 0.58, "binding_that_remains_eV": 0.15, "spare_eV": 0.44, "gained_by_changes_of_spin_state_eV": 0.02, "drift_of_the_total_energy_%_of_the_kick": -0.4}, {"kick_eV": 8.182, "outcome": "GeH leaves", "after_fs": 186, "steps_calculated": 146, "highest_rise_of_the_group's_centre_Å": 4.78, "kinetic_energy_along_the_normal_eV": 1.16, "binding_that_remains_eV": 0.16, "spare_eV": 1.0, "gained_by_changes_of_spin_state_eV": 0.03, "drift_of_the_total_energy_%_of_the_kick": 0.0}], "the_slowest_flight_that_left": {"about": "In r²SCAN, after the kick of 7.901 eV. The rise, the kinetic energy and the pull are along the normal, for the centre of mass of the kicked atoms with any ligands that hung on them, less any that have broken away. Their moment is that within the PAW spheres, which hold only part of it.", "columns": ["fs", "rise_Å", "kinetic_energy_eV", "the_cell's_potential_energy_eV", "pull_back_eV_per_Å", "moment_μB"], "rows": [[13.06, 0.58, 6.85, 1.04, 3.22, 0.0], [23.64, 1.0, 5.29, 2.51, 4.0, 0.0], [39.04, 1.51, 3.4, 4.15, 2.56, 0.29], [56.64, 2.0, 2.57, 4.8, 1.05, 0.25], [77.33, 2.51, 2.08, 4.84, 1.05, 0.11], [99.96, 3.0, 1.58, 5.08, 0.88, 0.2], [126.38, 3.51, 1.2, 5.56, 0.7, 0.23], [156.99, 4.01, 0.93, 5.85, 0.42, 0.28], [190.96, 4.51, 0.72, 6.04, 0.34, 0.3], [228.43, 5.01, 0.63, 5.96, 0.24, 0.32]], "hardest_pull_eV_per_Å": 4.01, "at_a_rise_of_Å": 1.08, "as_GeH_comes_clear": {"angle_from_the_normal_deg": 39, "kinetic_energy_of_its_sideways_motion_eV": 0.38, "kinetic_energy_of_its_rotation_and_vibration_eV": 0.33, "kinetic_energy_of_the_slab_eV": 0.6, "largest_move_of_an_atom_of_the_slab_Å": 1.14}}, "tests_of_the_method": {"The frozen removal energy in r²SCAN on a Γ-centred 3×3 mesh": {"eV": 5.65, "difference_eV": 0.02, "difference_%": 0.4}, "The frozen removal energy in r²SCAN with harder or semicore PAW files at 600 eV": {"eV": 5.62, "difference_eV": -0.01, "difference_%": -0.2}}, "structure": {"about": "In Å, with atoms counted from 0.", "cell": [[11.313, 0.0, 0.0], [0.0, 11.313, 0.0], [0.0, 0.0, 25.6]], "symbols": ["Ge", "Ge", "Ge", "Ge", "Ge", "Ge", "Ge", "Ge", "Ge", "Ge", "Ge", "Ge", "Ge", "Ge", "Ge", "Ge", "Ge", "Ge", "Ge", "Ge", "Ge", "Ge", "Ge", "Ge", "Ge", "Ge", "Ge", "Ge", "Ge", "Ge", "Ge", "Ge", "Ge", "Ge", "Ge", "Ge", "Ge", "Ge", "Ge", "Ge", "Ge", "Ge", "Ge", "Ge", "Ge", "Ge", "Ge", "Ge", "Ge", "Ge", "Ge", "Ge", "Ge", "Ge", "Ge", "Ge", "H", "H", "H", "H", "H", "H", "H", "H", "H", "H", "H", "H", "H", "H", "H", "H", "S", "H", "S", "H", "H", "H", "H", "H", "S", "H", "S", "H"], "positions": [[8.485, 5.657, 2.938], [0.0, 8.485, 2.938], [8.485, 0.0, 2.938], [0.0, 2.828, 2.938], [2.828, 5.657, 2.938], [5.657, 8.485, 2.938], [2.828, 0.0, 2.938], [5.657, 2.828, 2.938], [9.899, 4.243, 4.353], [1.414, 7.071, 4.353], [9.899, 9.899, 4.353], [1.414, 1.414, 4.353], [4.243, 4.243, 4.353], [7.071, 7.071, 4.353], [4.243, 9.899, 4.353], [7.071, 1.414, 4.353], [0.025, 5.631, 5.755], [2.849, 8.465, 5.754], [11.289, 0.025, 5.762], [2.804, 2.853, 5.761], [5.631, 5.682, 5.762], [8.46, 8.51, 5.761], [5.679, 11.29, 5.755], [8.51, 2.803, 5.755], [1.413, 4.243, 7.259], [4.236, 7.076, 7.257], [1.417, 9.901, 7.087], [4.242, 1.412, 7.085], [7.073, 4.239, 7.082], [9.904, 7.07, 7.081], [7.067, 9.902, 7.257], [9.897, 1.417, 7.26], [2.819, 5.667, 8.717], [5.644, 8.495, 8.715], [2.836, 11.308, 8.464], [5.666, 2.819, 8.455], [8.496, 5.647, 8.451], [0.011, 8.476, 8.456], [8.475, 0.006, 8.715], [11.308, 2.835, 8.719], [4.312, 4.165, 9.994], [7.147, 7.0, 9.986], [4.166, 9.983, 10.039], [6.986, 1.484, 10.032], [9.828, 4.327, 10.031], [1.332, 7.149, 10.037], [9.975, 9.827, 9.99], [1.491, 1.342, 10.005], [6.208, 5.109, 11.245], [9.005, 7.97, 11.257], [5.128, 0.529, 11.312], [7.977, 3.335, 11.287], [10.785, 6.186, 11.308], [2.299, 9.013, 11.297], [0.518, 10.796, 11.271], [3.346, 2.314, 11.28], [7.637, 4.81, 2.006], [9.333, 6.506, 2.008], [0.85, 9.334, 2.009], [10.465, 7.64, 2.005], [7.641, 10.466, 2.0], [9.332, 0.846, 2.002], [10.468, 1.982, 2.001], [0.847, 3.673, 2.001], [1.982, 4.81, 2.002], [3.674, 6.502, 2.0], [4.812, 7.638, 2.001], [6.503, 9.33, 2.001], [1.98, 10.467, 2.006], [3.677, 0.849, 2.008], [4.809, 1.98, 2.006], [6.505, 3.678, 2.008], [5.782, 5.576, 13.425], [4.919, 6.571, 13.156], [8.388, 8.731, 13.282], [7.779, 7.581, 13.631], [5.501, 0.163, 12.764], [8.316, 2.997, 12.755], [11.143, 5.825, 12.765], [2.664, 8.645, 12.753], [11.267, 0.209, 13.318], [10.636, 10.382, 13.653], [2.653, 2.958, 13.314], [3.705, 3.782, 13.495]], "held_atoms": [0, 1, 2, 3, 4, 5, 6, 7, 8, 9, 10, 11, 12, 13, 14, 15, 56, 57, 58, 59, 60, 61, 62, 63, 64, 65, 66, 67, 68, 69, 70, 71], "kicked_atoms": [50, 76], "direction_of_the_kick": [0, 0, 1], "moves_of_over_0.2_Å_by_the_end_of_the_trial_at_7.901_eV": {"Ge 26": [0.09, 0.06, 0.18], "Ge 28": [-0.05, -0.1, 0.18], "Ge 32": [0.05, -0.1, 0.22], "Ge 34": [0.15, 0.11, 0.25], "Ge 35": [-0.1, -0.15, 0.25], "Ge 39": [0.08, -0.05, 0.21], "Ge 40": [-0.1, -0.17, 0.33], "Ge 42": [0.37, 0.22, 0.14], "Ge 43": [-0.23, -0.38, 0.16], "Ge 44": [-0.05, -0.15, 0.12], "Ge 47": [0.14, 0.12, 0.33], "Ge 50": [-1.05, 1.11, 5.24], "Ge 51": [-0.18, -0.23, 0.11], "Ge 53": [0.23, 0.17, 0.08], "Ge 55": [-0.13, 0.13, 0.76], "H 73": [0.24, 0.17, 0.01], "H 76": [0.04, 2.17, 3.49], "H 81": [0.1, -0.17, 0.08], "S 82": [-0.76, 0.85, -0.05], "H 83": [-0.76, 0.8, 0.1]}}, "run_times": ["r²SCAN relaxation in VASP (84 atoms): 455 s on 32 vCPUs (AMD EPYC).", "single point in VASP (r²SCAN), 8 runs (82 to 84 atoms): 89 to 3,503 s each on 32 vCPUs (AMD EPYC, Intel Xeon).", "single points of a free atom or molecule in VASP, in several spin states (r²SCAN), 4 runs (2 atoms): 48 to 87 s each on 16 vCPUs (AMD EPYC, Intel Xeon).", "a leg of a r²SCAN trajectory in VASP, 15 runs (84 atoms): 1,856 to 4,848 s each on 32 vCPUs (AMD EPYC).", "single points in VASP (r²SCAN, r²SCAN+rVV10, PBEsol, RPBE), 2 runs (82 to 84 atoms): 231 to 1,334 s each on 32 vCPUs (AMD EPYC, Intel Xeon).", "single points of a free atom or molecule in VASP, in several spin states (r²SCAN, r²SCAN+rVV10, PBEsol, RPBE) (2 atoms): 58 s on 16 vCPUs (AMD EPYC).", "r²SCAN single point in VASP, with Bader's charges by critic2 (84 atoms): 149 s on 32 vCPUs (AMD EPYC).", "single points in VASP (r²SCAN, HSE06), 2 runs (82 to 84 atoms): 878 to 2,127 s each on 32 vCPUs (Intel Xeon).", "single points of a free atom or molecule in VASP, in several spin states (r²SCAN, HSE06) (2 atoms): 50 s on 16 vCPUs (AMD EPYC)."]}